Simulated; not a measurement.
{"formula": "Mo(PO4)F", "space_group": "C2/m", "property": "refractive index and optical absorption", "method": {"name": "r²SCAN+U by independent particles, moved to HSE06's gap, without excitons, local fields, phonons or spin–orbit coupling", "program": "dft", "known_error": "We have no test on magnets, and in our tests on 54 other crystals with direct gaps over 1.2 eV, it missed the refractive index measured below the gap by 3% on average."}, "notes": ["Those differ slightly, which adds to the error of any difference between the runs, and can by itself fail a check.", "In a magnet one shift for all transitions is crude, and those within an ion's own shell, which colour many such crystals, are missing.", "The onsets share the error of HSE06's gap. In our one test on a magnet of a 4d or 5d metal HSE06's gap was about 2 eV wider than the measured one, and in 44 magnetic insulators of 3d metals it missed by 0.7 eV on average.", "Coordinates of k are in the reciprocal axes of the conventional cell.", "The remaining notes are on the crystal's structure and ground state.", "The gap in r²SCAN+U may be too narrow, but a U on Mo or W can also open a gap in a crystal that is really a metal.", "r²SCAN+U can choose the wrong magnetic order, or give one to a crystal that really has none."], "caution": "Some of these results are doubtful; see the notes after them.", "structure": {"cell": {"a": 8.286, "b": 6.354, "c": 7.863, "beta": 117.68}, "sites": [["Mo", "4i", 0.1833, 0, 0.2117], ["P", "4i", 0.3654, 0, 0.6941], ["O", "4i", 0.2188, 0, 0.4859], ["O", "4i", 0.444, 0, 0.2939], ["O", "8j", 0.1537, 0.3075, 0.1986], ["F", "4i", 0.0956, 0, 0.9131]], "relaxed_in": "r²SCAN+U (U = 2.7 eV on Mo)", "starting_structure": "a calculated one from the Alexandria database"}, "values": {"refractive_index_at_long_wavelengths": 1.86, "electronic_permittivity": 3.47, "refractive_index_at_589_nm": 1.97, "refractive_index_at_589_nm_by_polarisation": {"at 18° from c": 1.8, "at 10° from a": 2.01, "along b": 2.1}, "birefringence_at_long_wavelengths": 0.214, "birefringence_at_589_nm": 0.298, "abbe_number": null, "onset_of_direct_absorption_at_1_per_μm_eV": 2.22, "onset_above_band_gap_eV": 0.21, "onset_of_direct_absorption_at_10_per_μm_eV": 3.64, "direct_absorption_at_589_nm_per_μm": 0, "efficiency_of_an_ideal_solar_cell_0.5_μm_thick_by_direct_absorption_percent": 12.5}, "ground_state": {"method": "r²SCAN+U", "program": "dft", "energy_above_hull_meV_per_atom": 26, "magnetic_order": "antiferromagnetic"}, "notes_on_the_results": {"notes": ["Every transition is moved up by 0.42 eV, which makes the least direct gap 2.16 eV, as in HSE06. The band gap in HSE06 is 2.01 eV, and without phonons nothing is absorbed between the two.", "The transition across r²SCAN+U's least direct gap, at the zone-boundary point k = (0, 0, 0.5), is weak: its Kane energy 2|p|²/m is 0.02 eV, as a mean over polarisations. No transition at that point up to 3.0 eV higher has a mean Kane energy of 1 eV.", "Some polarisation reaches 1 per μm at 2.17 eV, but from 3.12 to 3.36 eV none does, and only at 3.58 eV do they all. The first polarisation lies at 3° from a and the last at 9° from c, 68° apart. In between, the strongest absorption falls back to 0.00 per μm, at 3.25 eV.", "Up to 9 eV, the mean ε₂, smoothed, has 7 peaks, of which the lowest in energy and the most prominent are 0.55 at 2.5 eV, 2.2 at 4.5 eV, 2.2 at 5.2 eV and 2.3 at 6.0 eV.", "The mean index doesn't rise from 656 nm to 486, where it is 1.93 and 1.93, so it has no Abbe number.", "Sunlight (AM1.5G) offers 14.4 mA/cm² above the band gap of 2.01 eV, of which a film 500 nm thick on a mirror, with no reflection at its front, absorbs 8.0 by direct transitions. With only the radiative loss of a perfect absorber with that gap, a film's efficiency would be 12.5%.", "A weaker band lies below the main absorption, and the onset at 1 per μm may be either's.", "The remaining notes are on the crystal's structure and ground state.", "A U works against bonds between atoms of Mo or W, and favours moments in their place: in our tests with r²SCAN, it removed the pairs of MoO₂'s measured structure, and took the real La₂Mo₂O₇ from 9 to 67 meV per atom above the hull. Here such atoms have moments and lie near enough to bond, so those moments, the structure and any gap may be false, and the crystal may seem more stable than it is."]}, "run_times": {"this_property": ["HSE06 single point with band energies (14 atoms, 45 k-points, bands at 8 k-points, spin-polarised): 55 s on 16 vCPUs (AMD EPYC).", "PBEsol+U single point, 2 runs (14 atoms, 16 k-points, spin-polarised): 8 to 10 s each on 4 vCPUs (AMD EPYC).", "PBEsol+U search for the lowest filling of the orbitals (14 atoms, 16 k-points, spin-polarised, light settings): 34 s on 4 vCPUs (AMD EPYC).", "HSE06 single point with band energies (14 atoms, 45 k-points, bands at 8 k-points, spin-polarised): 3.3 min on 16 vCPUs (AMD EPYC).", "r²SCAN+U single point with independent-particle optics, 2 runs (14 atoms, 245 k-points, spin-polarised): 51 s (1 k-point for the optics, 31 empty bands) and 4.9 min (51 empty bands) on 16 vCPUs (AMD EPYC).", "Together these used 2.7 vCPU-hours."]}}